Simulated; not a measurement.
{"material": "amorphous Zr₀.₈P₀.₂O₁.₂₈N₀.₅₅ on GaN", "family": "amorphous insulators on GaN and silicon carbide", "design": {"channel": "GaN", "host": "Zr", "guest": "P", "share": 0.2, "nitrogen": 0.3}, "what": "one periodic stack of amorphous Zr₀.₈P₀.₂O₁.₂₈N₀.₅₅ and GaN(0001), with two interfaces", "formula": "Ga120Zr32H18N144O57P8", "method": "Quenched from the melt with the learned potential PET-MAD, and partly relaxed in r²SCAN with the channel's inner planes held. The barriers use this stack's line-up, HSE06 edges for the channel, and dielectric-dependent PBE0 edges for the vibrating glass. The channel is two mirrored halves, whose backs are capped with hydrogen and face each other across a gap.", "check_against_measurements": {"summary": "Barriers for holes were compared with 18 photoemission values from three groups, mostly of simple oxides on GaN. A change of insulator within one group's values was 0.63 eV off, against 1.03 eV for predicting no change, but among the metal oxides alone it was hardly better than predicting no change. Barriers for electrons failed the same check (1.6 eV off, no better than no change), and oxynitrides, the interface's own dipole and the other properties are unchecked.", "properties": {"barrier for holes": {"bar": "missed, with an error in a change of 0.63 eV, where 0.5 was allowed and predicting no change gives 1.03", "least_change_taken_as_resolved": "0.65 eV"}}, "failed": {"barrier for electrons": "an error in a change of 1.63 eV, against a bar of 0.50 and 1.60 for predicting no change"}}, "known_limit": "Against 12 measured cases on GaN and SiC, ten of this method's conduction edges were within about 0.8 eV, as often high as low. MgO's was about 3 eV too low, and that of an oxide of Al and Ti 1.5 eV too high. So a change in the barrier for electrons between insulators was no better than predicting none.", "caveats": ["By our own rule, a cell is partly crystallised if its cations' strongest Bragg peak is over half a perfect crystal's. Glassy ones have 0.15 to 0.4 of it, and some lie between.", "The hybrid's gaps of these glasses can miss those of real films by about 2 eV either way. Silica's is 9.9 eV against a measured 8.9 (Afanas'ev and Stesmans, 2000), and MgO's barriers on GaN are 2.3 eV for holes and 0.1 for electrons, against a measured 1.2 and 2.8 (Supardan and colleagues, 2019)."], "against_photoemission": "This very pair wasn't compared. In the check's ZrO₂ on GaN, the insulator's conduction edge over the channel's valence edge is 0.32 eV below one group's measured value, and the barrier for holes is 0.75 eV above one group's measured value. Nitrogen moves the valence edge, and this design may miss by another amount.", "quench_ps": 13.8, "partly_crystallised": false, "strongest_bragg_peak_of_the_cations": 0.388, "barriers_ev": {"electrons": 0.821, "holes": 0.461}, "r2scan_gap_at_one_k_point_ev": 2.051, "largest_force_left_ev_angstrom": 0.106, "structure_from_learned_potential": {"lattice_angstrom": [[9.567, 5.524, 0.0], [-9.567, 5.524, 0.0], [0.0, 0.0, 45.697]], "sites_fractional": [["Ga", 0.0008, 0.5036, 0.6123], ["Ga", 0.1663, 0.8366, 0.6144], ["Ga", 0.003, 0.0029, 0.6146], ["Ga", 0.1681, 0.342, 0.6116], ["Ga", 0.3342, 0.6727, 0.6138], ["Ga", 0.3345, 0.17, 0.6138], ["Ga", 0.4952, 0.5043, 0.6192], ["Ga", 0.6667, 0.8385, 0.6154], ["Ga", 0.5021, 0.0054, 0.6113], ["Ga", 0.6729, 0.3397, 0.6135], ["Ga", 0.8346, 0.6722, 0.6148], ["Ga", 0.8374, 0.1751, 0.6138], ["N", 0.1672, 0.6702, 0.6], ["N", 0.3333, 0.0029, 0.5995], ["N", 0.1692, 0.1728, 0.6006], ["N", 0.3379, 0.5073, 0.5992], ["N", 0.502, 0.8377, 0.5998], ["N", 0.5046, 0.3417, 0.6022], ["N", 0.6629, 0.6692, 0.6026], ["N", 0.8332, 0.0046, 0.6008], ["N", 0.6697, 0.1731, 0.5994], ["N", 0.8333, 0.5051, 0.5996], ["N", 0.0007, 0.8369, 0.599], ["N", 0.0004, 0.3375, 0.5982], ["Ga", 0.167, 0.6673, 0.5572], ["Ga", 0.3325, 0.9999, 0.557], ["Ga", 0.1666, 0.167, 0.5574], ["Ga", 0.3351, 0.5014, 0.5572], ["Ga", 0.5005, 0.8332, 0.5571], ["Ga", 0.5009, 0.3356, 0.5582], ["Ga", 0.6654, 0.6664, 0.5586], ["Ga", 0.8332, 0.0003, 0.5577], ["Ga", 0.6677, 0.1679, 0.5567], ["Ga", 0.8332, 0.501, 0.557], ["Ga", 1.0, 0.8335, 0.5572], ["Ga", 0.9999, 0.3336, 0.5563], ["N", 0.0, 0.5, 0.5431], ["N", 0.1667, 0.8333, 0.5431], ["N", 0.0, 0.0, 0.5431], ["N", 0.1667, 0.3333, 0.5431], ["N", 0.3333, 0.6667, 0.5431], ["N", 0.3333, 0.1667, 0.5431], ["N", 0.5, 0.5, 0.5431], ["N", 0.6667, 0.8333, 0.5431], ["N", 0.5, 0.0, 0.5431], ["N", 0.6667, 0.3333, 0.5431], ["N", 0.8333, 0.6667, 0.5431], ["N", 0.8333, 0.1667, 0.5431], ["Ga", 0.0, 0.5, 0.5003], ["Ga", 0.1667, 0.8333, 0.5003], ["Ga", 0.0, 0.0, 0.5003], ["Ga", 0.1667, 0.3333, 0.5003], ["Ga", 0.3333, 0.6667, 0.5003], ["Ga", 0.3333, 0.1667, 0.5003], ["Ga", 0.5, 0.5, 0.5003], ["Ga", 0.6667, 0.8333, 0.5003], ["Ga", 0.5, 0.0, 0.5003], ["Ga", 0.6667, 0.3333, 0.5003], ["Ga", 0.8333, 0.6667, 0.5003], ["Ga", 0.8333, 0.1667, 0.5003], ["N", 0.1667, 0.6667, 0.4863], ["N", 0.3333, 1.0, 0.4863], ["N", 0.1667, 0.1667, 0.4863], ["N", 0.3333, 0.5, 0.4863], ["N", 0.5, 0.8333, 0.4863], ["N", 0.5, 0.3333, 0.4863], ["N", 0.6667, 0.6667, 0.4863], ["N", 0.8333, 1.0, 0.4863], ["N", 0.6667, 0.1667, 0.4863], ["N", 0.8333, 0.5, 0.4863], ["N", 0.0, 0.8333, 0.4863], ["N", 1.0, 0.3333, 0.4863], ["Ga", 0.1667, 0.6667, 0.4435], ["Ga", 0.3333, 1.0, 0.4435], ["Ga", 0.1667, 0.1667, 0.4435], ["Ga", 0.3333, 0.5, 0.4435], ["Ga", 0.5, 0.8333, 0.4435], ["Ga", 0.5, 0.3333, 0.4435], ["Ga", 0.6667, 0.6667, 0.4435], ["Ga", 0.8333, 1.0, 0.4435], ["Ga", 0.6667, 0.1667, 0.4435], ["Ga", 0.8333, 0.5, 0.4435], ["Ga", 0.0, 0.8333, 0.4435], ["Ga", 1.0, 0.3333, 0.4435], ["N", 0.0, 0.5, 0.4295], ["N", 0.1667, 0.8333, 0.4295], ["N", 0.0, 0.0, 0.4295], ["N", 0.1667, 0.3333, 0.4295], ["N", 0.3333, 0.6667, 0.4295], ["N", 0.3333, 0.1667, 0.4295], ["N", 0.5, 0.5, 0.4295], ["N", 0.6667, 0.8333, 0.4295], ["N", 0.5, 0.0, 0.4295], ["N", 0.6667, 0.3333, 0.4295], ["N", 0.8333, 0.6667, 0.4295], ["N", 0.8333, 0.1667, 0.4295], ["Ga", 0.0, 0.5, 0.3867], ["Ga", 0.1667, 0.8333, 0.3867], ["Ga", 0.0, 0.0, 0.3867], ["Ga", 0.1667, 0.3333, 0.3867], ["Ga", 0.3333, 0.6667, 0.3867], ["Ga", 0.3333, 0.1667, 0.3867], ["Ga", 0.5, 0.5, 0.3867], ["Ga", 0.6667, 0.8333, 0.3867], ["Ga", 0.5, 0.0, 0.3867], ["Ga", 0.6667, 0.3333, 0.3867], ["Ga", 0.8333, 0.6667, 0.3867], ["Ga", 0.8333, 0.1667, 0.3867], ["N", 0.1667, 0.6667, 0.3726], ["N", 0.3333, 1.0, 0.3726], ["N", 0.1667, 0.1667, 0.3726], ["N", 0.3333, 0.5, 0.3726], ["N", 0.5, 0.8333, 0.3726], ["N", 0.5, 0.3333, 0.3726], ["N", 0.6667, 0.6667, 0.3726], ["N", 0.8333, 1.0, 0.3726], ["N", 0.6667, 0.1667, 0.3726], ["N", 0.8333, 0.5, 0.3726], ["N", 0.0, 0.8333, 0.3726], ["N", 1.0, 0.3333, 0.3726], ["H", 0.3333, 1.0, 0.3503], ["H", 0.1667, 0.1667, 0.3503], ["H", 0.3333, 0.5, 0.3503], ["H", 0.5, 0.8333, 0.3503], ["H", 0.6667, 0.6667, 0.3503], ["H", 0.6667, 0.1667, 0.3503], ["H", 0.8333, 0.5, 0.3503], ["H", 0.0, 0.8333, 0.3503], ["H", 1.0, 0.3333, 0.3503], ["Ga", 0.9999, 0.4968, 0.0008], ["Ga", 0.1688, 0.8342, 0.0065], ["Ga", 0.9967, 0.0008, 0.999], ["Ga", 0.1691, 0.3302, 0.9999], ["Ga", 0.3413, 0.6694, 0.9973], ["Ga", 0.3314, 0.1629, 0.9998], ["Ga", 0.5048, 0.4957, 0.0012], ["Ga", 0.6665, 0.8291, 0.0037], ["Ga", 0.5046, 0.0009, 0.0005], ["Ga", 0.6667, 0.3297, 0.9988], ["Ga", 0.832, 0.6611, 0.9973], ["Ga", 0.8342, 0.1663, 0.9982], ["N", 0.1707, 0.6661, 0.0125], ["N", 0.3356, 0.998, 0.0152], ["N", 0.1643, 0.1614, 0.0146], ["N", 0.3371, 0.5018, 0.0133], ["N", 0.4993, 0.8326, 0.0144], ["N", 0.4993, 0.3263, 0.0147], ["N", 0.6705, 0.6635, 0.0151], ["N", 0.8342, 0.0017, 0.0144], ["N", 0.6714, 0.1679, 0.014], ["N", 0.8338, 0.4981, 0.014], ["N", 0.9983, 0.8317, 0.0118], ["N", 0.002, 0.3304, 0.0136], ["Ga", 0.1677, 0.6649, 0.057], ["Ga", 0.3353, 0.0017, 0.0578], ["Ga", 0.1665, 0.1661, 0.0568], ["Ga", 0.3341, 0.5004, 0.0563], ["Ga", 0.4991, 0.833, 0.057], ["Ga", 0.5003, 0.3323, 0.0569], ["Ga", 0.6672, 0.6655, 0.0572], ["Ga", 0.8342, 0.0017, 0.0569], ["Ga", 0.6682, 0.1678, 0.0565], ["Ga", 0.8325, 0.4995, 0.0564], ["Ga", 0.9975, 0.833, 0.0567], ["Ga", 1.0, 0.3319, 0.0564], ["N", 0.0, 0.5, 0.0708], ["N", 0.1667, 0.8333, 0.0708], ["N", 0.0, 0.0, 0.0708], ["N", 0.1667, 0.3333, 0.0708], ["N", 0.3333, 0.6667, 0.0708], ["N", 0.3333, 0.1667, 0.0708], ["N", 0.5, 0.5, 0.0708], ["N", 0.6667, 0.8333, 0.0708], ["N", 0.5, 0.0, 0.0708], ["N", 0.6667, 0.3333, 0.0708], ["N", 0.8333, 0.6667, 0.0708], ["N", 0.8333, 0.1667, 0.0708], ["Ga", 0.0, 0.5, 0.1137], ["Ga", 0.1667, 0.8333, 0.1137], ["Ga", 0.0, 0.0, 0.1137], ["Ga", 0.1667, 0.3333, 0.1137], ["Ga", 0.3333, 0.6667, 0.1137], ["Ga", 0.3333, 0.1667, 0.1137], ["Ga", 0.5, 0.5, 0.1137], ["Ga", 0.6667, 0.8333, 0.1137], ["Ga", 0.5, 0.0, 0.1137], ["Ga", 0.6667, 0.3333, 0.1137], ["Ga", 0.8333, 0.6667, 0.1137], ["Ga", 0.8333, 0.1667, 0.1137], ["N", 0.1667, 0.6667, 0.1277], ["N", 0.3333, 1.0, 0.1277], ["N", 0.1667, 0.1667, 0.1277], ["N", 0.3333, 0.5, 0.1277], ["N", 0.5, 0.8333, 0.1277], ["N", 0.5, 0.3333, 0.1277], ["N", 0.6667, 0.6667, 0.1277], ["N", 0.8333, 1.0, 0.1277], ["N", 0.6667, 0.1667, 0.1277], ["N", 0.8333, 0.5, 0.1277], ["N", 0.0, 0.8333, 0.1277], ["N", 1.0, 0.3333, 0.1277], ["Ga", 0.1667, 0.6667, 0.1705], ["Ga", 0.3333, 1.0, 0.1705], ["Ga", 0.1667, 0.1667, 0.1705], ["Ga", 0.3333, 0.5, 0.1705], ["Ga", 0.5, 0.8333, 0.1705], ["Ga", 0.5, 0.3333, 0.1705], ["Ga", 0.6667, 0.6667, 0.1705], ["Ga", 0.8333, 1.0, 0.1705], ["Ga", 0.6667, 0.1667, 0.1705], ["Ga", 0.8333, 0.5, 0.1705], ["Ga", 0.0, 0.8333, 0.1705], ["Ga", 1.0, 0.3333, 0.1705], ["N", 0.0, 0.5, 0.1845], ["N", 0.1667, 0.8333, 0.1845], ["N", 0.0, 0.0, 0.1845], ["N", 0.1667, 0.3333, 0.1845], ["N", 0.3333, 0.6667, 0.1845], ["N", 0.3333, 0.1667, 0.1845], ["N", 0.5, 0.5, 0.1845], ["N", 0.6667, 0.8333, 0.1845], ["N", 0.5, 0.0, 0.1845], ["N", 0.6667, 0.3333, 0.1845], ["N", 0.8333, 0.6667, 0.1845], ["N", 0.8333, 0.1667, 0.1845], ["Ga", 0.0, 0.5, 0.2273], ["Ga", 0.1667, 0.8333, 0.2273], ["Ga", 0.0, 0.0, 0.2273], ["Ga", 0.1667, 0.3333, 0.2273], ["Ga", 0.3333, 0.6667, 0.2273], ["Ga", 0.3333, 0.1667, 0.2273], ["Ga", 0.5, 0.5, 0.2273], ["Ga", 0.6667, 0.8333, 0.2273], ["Ga", 0.5, 0.0, 0.2273], ["Ga", 0.6667, 0.3333, 0.2273], ["Ga", 0.8333, 0.6667, 0.2273], ["Ga", 0.8333, 0.1667, 0.2273], ["N", 0.1667, 0.6667, 0.2413], ["N", 0.3333, 1.0, 0.2413], ["N", 0.1667, 0.1667, 0.2413], ["N", 0.3333, 0.5, 0.2413], ["N", 0.5, 0.8333, 0.2413], ["N", 0.5, 0.3333, 0.2413], ["N", 0.6667, 0.6667, 0.2413], ["N", 0.8333, 1.0, 0.2413], ["N", 0.6667, 0.1667, 0.2413], ["N", 0.8333, 0.5, 0.2413], ["N", 0.0, 0.8333, 0.2413], ["N", 1.0, 0.3333, 0.2413], ["H", 0.3333, 1.0, 0.2637], ["H", 0.1667, 0.1667, 0.2637], ["H", 0.3333, 0.5, 0.2637], ["H", 0.5, 0.8333, 0.2637], ["H", 0.6667, 0.6667, 0.2637], ["H", 0.6667, 0.1667, 0.2637], ["H", 0.8333, 0.5, 0.2637], ["H", 0.0, 0.8333, 0.2637], ["H", 1.0, 0.3333, 0.2637], ["Zr", 0.5227, 0.9702, 0.8152], ["Zr", 0.6915, 0.075, 0.754], ["O", 0.0234, 0.3825, 0.7571], ["N", 0.6507, 0.6266, 0.7134], ["O", 0.2741, 0.4908, 0.6989], ["N", 0.1976, 0.3237, 0.9595], ["O", 0.0085, 0.3039, 0.9079], ["N", 0.5057, 0.3059, 0.71], ["O", 0.8254, 0.1635, 0.9559], ["O", 0.4026, 0.1547, 0.7567], ["N", 0.312, 0.1286, 0.9595], ["Zr", 0.7794, 0.9649, 0.9358], ["O", 0.8029, 0.8318, 0.9065], ["Zr", 0.965, 0.1384, 0.857], ["N", 0.2072, 0.715, 0.7513], ["N", 0.5241, 0.485, 0.96], ["Zr", 0.3741, 0.7644, 0.9093], ["O", 0.1404, 0.9244, 0.7156], ["O", 0.6631, 0.8712, 0.6578], ["O", 0.3668, 0.9393, 0.9136], ["O", 0.6141, 0.8338, 0.7689], ["N", 0.8085, 0.6271, 0.9562], ["Zr", 0.3897, 0.7092, 0.7631], ["O", 0.6464, 0.6309, 0.8663], ["O", 0.2773, 0.2324, 0.8476], ["Zr", 0.2658, 0.1022, 0.809], ["O", 0.5375, 0.3914, 0.8193], ["P", 0.6608, 0.4865, 0.9471], ["Zr", 0.6914, 0.8154, 0.728], ["N", 0.2718, 0.3552, 0.8989], ["Zr", 0.7121, 0.5744, 0.8326], ["Zr", 0.4829, 0.8536, 0.6796], ["Zr", 0.7808, 0.8618, 0.7981], ["O", 0.4562, 0.1203, 0.8145], ["O", 0.8868, 0.3658, 0.7004], ["Zr", 0.205, 0.9187, 0.8863], ["O", 0.7044, 0.0057, 0.7118], ["O", 0.7748, 0.0441, 0.8845], ["P", 0.7027, 0.1331, 0.8767], ["Zr", 0.9472, 0.471, 0.8567], ["N", 0.8573, 0.206, 0.6557], ["N", 0.1233, 0.4299, 0.8608], ["O", 0.9286, 0.5704, 0.7673], ["O", 0.6297, 0.646, 0.8025], ["O", 0.5684, 0.0463, 0.8599], ["O", 0.4249, 0.9895, 0.7045], ["P", 0.9714, 0.8415, 0.8404], ["O", 0.4068, 0.5311, 0.7504], ["O", 0.0172, 0.1998, 0.8176], ["N", 0.5897, 0.4163, 0.7636], ["O", 0.3454, 0.5783, 0.8022], ["Zr", 0.2967, 0.9389, 0.7416], ["N", 0.4392, 0.4926, 0.6606], ["P", 0.5389, 0.2781, 0.7424], ["O", 0.156, 0.8352, 0.6541], ["Zr", 0.0286, 0.5357, 0.733], ["Zr", 0.4411, 0.4634, 0.7897], ["O", 0.5144, 0.0137, 0.6521], ["N", 0.1584, 0.9454, 0.7764], ["O", 0.8877, 0.9148, 0.7076], ["Zr", 0.6536, 0.8104, 0.8717], ["O", 0.8435, 0.679, 0.6542], ["O", 0.581, 0.8539, 0.9116], ["O", 0.6778, 0.8363, 0.9643], ["Zr", 0.6376, 0.2944, 0.7977], ["O", 0.977, 0.0116, 0.9574], ["O", 0.332, 0.8043, 0.8089], ["N", 0.6644, 0.2461, 0.7491], ["O", 0.7021, 0.3193, 0.6585], ["N", 0.1399, 0.9331, 0.8399], ["N", 0.077, 0.6087, 0.8273], ["N", 0.6648, 0.3409, 0.9555], ["O", 0.9253, 0.7186, 0.8644], ["O", 0.6608, 0.497, 0.9133], ["O", 0.4769, 0.7598, 0.719], ["O", 0.8277, 0.7788, 0.7572], ["Zr", 0.4968, 0.164, 0.677], ["O", 0.1276, 0.1769, 0.7397], ["Zr", 0.1631, 0.1453, 0.9366], ["O", 0.1714, 0.4006, 0.65], ["O", 0.0673, 0.8342, 0.9172], ["Zr", 0.3538, 0.485, 0.9408], ["P", 0.858, 0.3435, 0.6675], ["O", 0.6384, 0.8824, 0.8283], ["Zr", 0.8645, 0.3527, 0.9334], ["N", 0.8798, 0.9208, 0.8438], ["P", 0.3043, 0.5145, 0.6655], ["Zr", 0.0841, 0.7295, 0.793], ["Zr", 0.4681, 0.136, 0.9348], ["Zr", 0.7754, 0.5893, 0.7404], ["O", 0.514, 0.0269, 0.9614], ["N", 0.3429, 0.6736, 0.6563], ["N", 0.8761, 0.0409, 0.7679], ["Zr", 0.8519, 0.0291, 0.6742], ["O", 0.4782, 0.9498, 0.7652], ["O", 0.9627, 0.48, 0.6522], ["O", 0.782, 0.4286, 0.8277], ["N", 0.9038, 0.7498, 0.811], ["O", 0.696, 0.1393, 0.7985], ["O", 0.2246, 0.5424, 0.9122], ["Zr", 0.0591, 0.2403, 0.7743], ["P", 0.2494, 0.2102, 0.8805], ["Zr", 0.028, 0.9768, 0.7434], ["O", 0.3623, 0.1702, 0.6535], ["O", 0.2625, 0.2708, 0.7905], ["Zr", 0.9998, 0.8222, 0.6762], ["O", 0.2392, 0.7567, 0.875], ["N", 0.085, 0.1027, 0.8874], ["Zr", 0.4562, 0.4715, 0.7073], ["N", 0.99, 0.991, 0.6552], ["O", 0.9312, 0.6333, 0.7123], ["O", 0.4353, 0.7042, 0.8696], ["O", 0.678, 0.1936, 0.9044], ["O", 0.9077, 0.5026, 0.8987], ["P", 0.1534, 0.4057, 0.8936], ["O", 0.8244, 0.2437, 0.8576], ["Zr", 0.8649, 0.6886, 0.9115], ["O", 0.3623, 0.668, 0.9562], ["O", 0.9894, 0.4776, 0.9611], ["N", 0.3292, 0.1466, 0.8987], ["Zr", 0.268, 0.6356, 0.8392]]}, "structure_after_r2scan": {"lattice_angstrom": [[9.567, 5.524, 0.0], [-9.567, 5.524, 0.0], [0.0, 0.0, 45.697]], "sites_fractional": [["Ga", 0.0, 0.5018, 0.6124], ["Ga", 0.165, 0.8352, 0.6145], ["Ga", 0.0017, 0.001, 0.6147], ["Ga", 0.1676, 0.3409, 0.6115], ["Ga", 0.3333, 0.6711, 0.6141], ["Ga", 0.334, 0.1686, 0.6137], ["Ga", 0.4946, 0.5026, 0.6189], ["Ga", 0.6659, 0.8371, 0.6153], ["Ga", 0.5013, 0.0038, 0.6113], ["Ga", 0.6722, 0.3381, 0.6134], ["Ga", 0.8339, 0.6705, 0.6148], ["Ga", 0.8368, 0.1733, 0.6136], ["N", 0.1664, 0.6688, 0.6002], ["N", 0.3325, 0.0015, 0.5995], ["N", 0.1687, 0.1716, 0.6006], ["N", 0.3374, 0.5063, 0.5991], ["N", 0.5009, 0.8362, 0.5998], ["N", 0.5042, 0.3403, 0.6021], ["N", 0.6627, 0.668, 0.6024], ["N", 0.8324, 0.0032, 0.6006], ["N", 0.6689, 0.1718, 0.5993], ["N", 0.833, 0.5037, 0.5996], ["N", 0.9999, 0.8353, 0.5991], ["N", 0.0001, 0.3365, 0.5981], ["Ga", 0.1669, 0.6672, 0.5574], ["Ga", 0.3324, 0.9997, 0.557], ["Ga", 0.1665, 0.1668, 0.5575], ["Ga", 0.3351, 0.5014, 0.5572], ["Ga", 0.5004, 0.833, 0.5571], ["Ga", 0.501, 0.3355, 0.5582], ["Ga", 0.6654, 0.6663, 0.5587], ["Ga", 0.8331, 0.0001, 0.5577], ["Ga", 0.6675, 0.1678, 0.5568], ["Ga", 0.8331, 0.5009, 0.5571], ["Ga", 0.9999, 0.8334, 0.5573], ["Ga", 0.9999, 0.3336, 0.5563], ["N", 0.0, 0.5, 0.5431], ["N", 0.1667, 0.8333, 0.5431], ["N", 0.0, 0.0, 0.5431], ["N", 0.1667, 0.3333, 0.5431], ["N", 0.3333, 0.6667, 0.5431], ["N", 0.3333, 0.1667, 0.5431], ["N", 0.5, 0.5, 0.5431], ["N", 0.6667, 0.8333, 0.5431], ["N", 0.5, 0.0, 0.5431], ["N", 0.6667, 0.3333, 0.5431], ["N", 0.8333, 0.6667, 0.5431], ["N", 0.8333, 0.1667, 0.5431], ["Ga", 0.0, 0.5, 0.5003], ["Ga", 0.1667, 0.8333, 0.5003], ["Ga", 0.0, 0.0, 0.5003], ["Ga", 0.1667, 0.3333, 0.5003], ["Ga", 0.3333, 0.6667, 0.5003], ["Ga", 0.3333, 0.1667, 0.5003], ["Ga", 0.5, 0.5, 0.5003], ["Ga", 0.6667, 0.8333, 0.5003], ["Ga", 0.5, 0.0, 0.5003], ["Ga", 0.6667, 0.3333, 0.5003], ["Ga", 0.8333, 0.6667, 0.5003], ["Ga", 0.8333, 0.1667, 0.5003], ["N", 0.1667, 0.6667, 0.4863], ["N", 0.3333, 1.0, 0.4863], ["N", 0.1667, 0.1667, 0.4863], ["N", 0.3333, 0.5, 0.4863], ["N", 0.5, 0.8333, 0.4863], ["N", 0.5, 0.3333, 0.4863], ["N", 0.6667, 0.6667, 0.4863], ["N", 0.8333, 1.0, 0.4863], ["N", 0.6667, 0.1667, 0.4863], ["N", 0.8333, 0.5, 0.4863], ["N", 0.0, 0.8333, 0.4863], ["N", 1.0, 0.3333, 0.4863], ["Ga", 0.1667, 0.6667, 0.4435], ["Ga", 0.3333, 1.0, 0.4435], ["Ga", 0.1667, 0.1667, 0.4435], ["Ga", 0.3333, 0.5, 0.4435], ["Ga", 0.5, 0.8333, 0.4435], ["Ga", 0.5, 0.3333, 0.4435], ["Ga", 0.6667, 0.6667, 0.4435], ["Ga", 0.8333, 1.0, 0.4435], ["Ga", 0.6667, 0.1667, 0.4435], ["Ga", 0.8333, 0.5, 0.4435], ["Ga", 0.0, 0.8333, 0.4435], ["Ga", 1.0, 0.3333, 0.4435], ["N", 0.0, 0.5, 0.4295], ["N", 0.1667, 0.8333, 0.4295], ["N", 0.0, 0.0, 0.4295], ["N", 0.1667, 0.3333, 0.4295], ["N", 0.3333, 0.6667, 0.4295], ["N", 0.3333, 0.1667, 0.4295], ["N", 0.5, 0.5, 0.4295], ["N", 0.6667, 0.8333, 0.4295], ["N", 0.5, 0.0, 0.4295], ["N", 0.6667, 0.3333, 0.4295], ["N", 0.8333, 0.6667, 0.4295], ["N", 0.8333, 0.1667, 0.4295], ["Ga", 0.0, 0.5, 0.3867], ["Ga", 0.1667, 0.8333, 0.3867], ["Ga", 0.0, 0.0, 0.3867], ["Ga", 0.1667, 0.3333, 0.3867], ["Ga", 0.3333, 0.6667, 0.3867], ["Ga", 0.3333, 0.1667, 0.3867], ["Ga", 0.5, 0.5, 0.3867], ["Ga", 0.6667, 0.8333, 0.3867], ["Ga", 0.5, 0.0, 0.3867], ["Ga", 0.6667, 0.3333, 0.3867], ["Ga", 0.8333, 0.6667, 0.3867], ["Ga", 0.8333, 0.1667, 0.3867], ["N", 0.1667, 0.6667, 0.3726], ["N", 0.3333, 1.0, 0.3726], ["N", 0.1667, 0.1667, 0.3726], ["N", 0.3333, 0.5, 0.3726], ["N", 0.5, 0.8333, 0.3726], ["N", 0.5, 0.3333, 0.3726], ["N", 0.6667, 0.6667, 0.3726], ["N", 0.8333, 1.0, 0.3726], ["N", 0.6667, 0.1667, 0.3726], ["N", 0.8333, 0.5, 0.3726], ["N", 0.0, 0.8333, 0.3726], ["N", 1.0, 0.3333, 0.3726], ["H", 0.3333, 1.0, 0.3503], ["H", 0.1667, 0.1667, 0.3503], ["H", 0.3333, 0.5, 0.3503], ["H", 0.5, 0.8333, 0.3503], ["H", 0.6667, 0.6667, 0.3503], ["H", 0.6667, 0.1667, 0.3503], ["H", 0.8333, 0.5, 0.3503], ["H", 0.0, 0.8333, 0.3503], ["H", 1.0, 0.3333, 0.3503], ["Ga", 0.9978, 0.4947, 0.0006], ["Ga", 0.1678, 0.8334, 0.006], ["Ga", 0.9946, 0.9988, 0.9988], ["Ga", 0.1673, 0.3278, 0.9996], ["Ga", 0.3393, 0.6672, 0.9974], ["Ga", 0.3299, 0.1611, 0.9997], ["Ga", 0.5036, 0.4942, 0.0012], ["Ga", 0.6649, 0.8274, 0.0037], ["Ga", 0.5026, 0.9988, 0.0002], ["Ga", 0.6648, 0.3277, 0.9986], ["Ga", 0.83, 0.6588, 0.9971], ["Ga", 0.8323, 0.1639, 0.9979], ["N", 0.1689, 0.6645, 0.0124], ["N", 0.3348, 0.9967, 0.0152], ["N", 0.1626, 0.1592, 0.0145], ["N", 0.3357, 0.4998, 0.0133], ["N", 0.4978, 0.8307, 0.0144], ["N", 0.4982, 0.3249, 0.0147], ["N", 0.6693, 0.6621, 0.0151], ["N", 0.8326, 0.0001, 0.0143], ["N", 0.6697, 0.1662, 0.0138], ["N", 0.8322, 0.4961, 0.014], ["N", 0.9966, 0.8299, 0.0118], ["N", 0.0002, 0.3283, 0.0135], ["Ga", 0.1674, 0.6648, 0.0568], ["Ga", 0.3353, 0.0016, 0.0576], ["Ga", 0.1663, 0.1659, 0.0566], ["Ga", 0.3338, 0.5001, 0.0562], ["Ga", 0.4989, 0.833, 0.0569], ["Ga", 0.5002, 0.3321, 0.0568], ["Ga", 0.6671, 0.6653, 0.0571], ["Ga", 0.834, 0.0016, 0.0568], ["Ga", 0.668, 0.1677, 0.0563], ["Ga", 0.8322, 0.4992, 0.0563], ["Ga", 0.9972, 0.8328, 0.0566], ["Ga", 0.9997, 0.3315, 0.0563], ["N", 0.0, 0.5, 0.0708], ["N", 0.1667, 0.8333, 0.0708], ["N", 0.0, 0.0, 0.0708], ["N", 0.1667, 0.3333, 0.0708], ["N", 0.3333, 0.6667, 0.0708], ["N", 0.3333, 0.1667, 0.0708], ["N", 0.5, 0.5, 0.0708], ["N", 0.6667, 0.8333, 0.0708], ["N", 0.5, 0.0, 0.0708], ["N", 0.6667, 0.3333, 0.0708], ["N", 0.8333, 0.6667, 0.0708], ["N", 0.8333, 0.1667, 0.0708], ["Ga", 0.0, 0.5, 0.1137], ["Ga", 0.1667, 0.8333, 0.1137], ["Ga", 0.0, 0.0, 0.1137], ["Ga", 0.1667, 0.3333, 0.1137], ["Ga", 0.3333, 0.6667, 0.1137], ["Ga", 0.3333, 0.1667, 0.1137], ["Ga", 0.5, 0.5, 0.1137], ["Ga", 0.6667, 0.8333, 0.1137], ["Ga", 0.5, 0.0, 0.1137], ["Ga", 0.6667, 0.3333, 0.1137], ["Ga", 0.8333, 0.6667, 0.1137], ["Ga", 0.8333, 0.1667, 0.1137], ["N", 0.1667, 0.6667, 0.1277], ["N", 0.3333, 1.0, 0.1277], ["N", 0.1667, 0.1667, 0.1277], ["N", 0.3333, 0.5, 0.1277], ["N", 0.5, 0.8333, 0.1277], ["N", 0.5, 0.3333, 0.1277], ["N", 0.6667, 0.6667, 0.1277], ["N", 0.8333, 1.0, 0.1277], ["N", 0.6667, 0.1667, 0.1277], ["N", 0.8333, 0.5, 0.1277], ["N", 0.0, 0.8333, 0.1277], ["N", 1.0, 0.3333, 0.1277], ["Ga", 0.1667, 0.6667, 0.1705], ["Ga", 0.3333, 1.0, 0.1705], ["Ga", 0.1667, 0.1667, 0.1705], ["Ga", 0.3333, 0.5, 0.1705], ["Ga", 0.5, 0.8333, 0.1705], ["Ga", 0.5, 0.3333, 0.1705], ["Ga", 0.6667, 0.6667, 0.1705], ["Ga", 0.8333, 1.0, 0.1705], ["Ga", 0.6667, 0.1667, 0.1705], ["Ga", 0.8333, 0.5, 0.1705], ["Ga", 0.0, 0.8333, 0.1705], ["Ga", 1.0, 0.3333, 0.1705], ["N", 0.0, 0.5, 0.1845], ["N", 0.1667, 0.8333, 0.1845], ["N", 0.0, 0.0, 0.1845], ["N", 0.1667, 0.3333, 0.1845], ["N", 0.3333, 0.6667, 0.1845], ["N", 0.3333, 0.1667, 0.1845], ["N", 0.5, 0.5, 0.1845], ["N", 0.6667, 0.8333, 0.1845], ["N", 0.5, 0.0, 0.1845], ["N", 0.6667, 0.3333, 0.1845], ["N", 0.8333, 0.6667, 0.1845], ["N", 0.8333, 0.1667, 0.1845], ["Ga", 0.0, 0.5, 0.2273], ["Ga", 0.1667, 0.8333, 0.2273], ["Ga", 0.0, 0.0, 0.2273], ["Ga", 0.1667, 0.3333, 0.2273], ["Ga", 0.3333, 0.6667, 0.2273], ["Ga", 0.3333, 0.1667, 0.2273], ["Ga", 0.5, 0.5, 0.2273], ["Ga", 0.6667, 0.8333, 0.2273], ["Ga", 0.5, 0.0, 0.2273], ["Ga", 0.6667, 0.3333, 0.2273], ["Ga", 0.8333, 0.6667, 0.2273], ["Ga", 0.8333, 0.1667, 0.2273], ["N", 0.1667, 0.6667, 0.2413], ["N", 0.3333, 1.0, 0.2413], ["N", 0.1667, 0.1667, 0.2413], ["N", 0.3333, 0.5, 0.2413], ["N", 0.5, 0.8333, 0.2413], ["N", 0.5, 0.3333, 0.2413], ["N", 0.6667, 0.6667, 0.2413], ["N", 0.8333, 1.0, 0.2413], ["N", 0.6667, 0.1667, 0.2413], ["N", 0.8333, 0.5, 0.2413], ["N", 0.0, 0.8333, 0.2413], ["N", 1.0, 0.3333, 0.2413], ["H", 0.3333, 1.0, 0.2637], ["H", 0.1667, 0.1667, 0.2637], ["H", 0.3333, 0.5, 0.2637], ["H", 0.5, 0.8333, 0.2637], ["H", 0.6667, 0.6667, 0.2637], ["H", 0.6667, 0.1667, 0.2637], ["H", 0.8333, 0.5, 0.2637], ["H", 0.0, 0.8333, 0.2637], ["H", 1.0, 0.3333, 0.2637], ["Zr", 0.5142, 0.9634, 0.8149], ["Zr", 0.6883, 0.0676, 0.7543], ["O", 0.0209, 0.3734, 0.7572], ["N", 0.6523, 0.6222, 0.7128], ["O", 0.2741, 0.4854, 0.6985], ["N", 0.1935, 0.3177, 0.9594], ["O", 0.0044, 0.2998, 0.9078], ["N", 0.5097, 0.3046, 0.7095], ["O", 0.8202, 0.1575, 0.9559], ["O", 0.4006, 0.1488, 0.7545], ["N", 0.3083, 0.123, 0.9596], ["Zr", 0.77, 0.9564, 0.9356], ["O", 0.7986, 0.8268, 0.9065], ["Zr", 0.9572, 0.126, 0.8573], ["N", 0.2044, 0.7069, 0.7509], ["N", 0.5189, 0.4798, 0.96], ["Zr", 0.3666, 0.7568, 0.909], ["O", 0.1369, 0.9172, 0.7159], ["O", 0.6626, 0.8691, 0.6572], ["O", 0.365, 0.9351, 0.9124], ["O", 0.6111, 0.8254, 0.7682], ["N", 0.8036, 0.6222, 0.9564], ["Zr", 0.3876, 0.6996, 0.7612], ["O", 0.636, 0.6223, 0.866], ["O", 0.287, 0.2323, 0.8486], ["Zr", 0.2607, 0.0981, 0.8102], ["O", 0.5367, 0.3868, 0.8189], ["P", 0.6565, 0.4815, 0.9474], ["Zr", 0.6915, 0.8094, 0.728], ["N", 0.2696, 0.3517, 0.8992], ["Zr", 0.7082, 0.5683, 0.8328], ["Zr", 0.4831, 0.8508, 0.6797], ["Zr", 0.7744, 0.8546, 0.7985], ["O", 0.4506, 0.1152, 0.8135], ["O", 0.8842, 0.3596, 0.7001], ["Zr", 0.1985, 0.9091, 0.8863], ["O", 0.6988, 0.9965, 0.7116], ["O", 0.7652, 0.0366, 0.8848], ["P", 0.6974, 0.1288, 0.8764], ["Zr", 0.9445, 0.4668, 0.8571], ["N", 0.8552, 0.2007, 0.6554], ["N", 0.1199, 0.4237, 0.8604], ["O", 0.9259, 0.5627, 0.7674], ["O", 0.6259, 0.64, 0.8026], ["O", 0.5634, 0.0438, 0.8595], ["O", 0.4219, 0.9831, 0.7043], ["P", 0.964, 0.8335, 0.8408], ["O", 0.406, 0.5227, 0.7497], ["O", 0.0203, 0.1784, 0.8181], ["N", 0.5879, 0.4088, 0.7636], ["O", 0.3422, 0.5747, 0.801], ["Zr", 0.2944, 0.9339, 0.7417], ["N", 0.4389, 0.4897, 0.66], ["P", 0.5392, 0.2724, 0.742], ["O", 0.1526, 0.8322, 0.6541], ["Zr", 0.0244, 0.5268, 0.7333], ["Zr", 0.4394, 0.4581, 0.7894], ["O", 0.5126, 0.0095, 0.6518], ["N", 0.1575, 0.9406, 0.7766], ["O", 0.8872, 0.9106, 0.7075], ["Zr", 0.6469, 0.8026, 0.8714], ["O", 0.8414, 0.6739, 0.6542], ["O", 0.5733, 0.8408, 0.9118], ["O", 0.6719, 0.8286, 0.9644], ["Zr", 0.637, 0.2897, 0.7977], ["O", 0.973, 0.0077, 0.9574], ["O", 0.3194, 0.8016, 0.8106], ["N", 0.664, 0.2395, 0.7488], ["O", 0.701, 0.314, 0.6582], ["N", 0.1316, 0.9286, 0.841], ["N", 0.0705, 0.5962, 0.8263], ["N", 0.6599, 0.3352, 0.9555], ["O", 0.9174, 0.708, 0.8642], ["O", 0.656, 0.4927, 0.9137], ["O", 0.4753, 0.7507, 0.7182], ["O", 0.8243, 0.771, 0.757], ["Zr", 0.4948, 0.1588, 0.6769], ["O", 0.1238, 0.168, 0.7406], ["Zr", 0.1583, 0.1389, 0.9367], ["O", 0.1714, 0.3981, 0.6498], ["O", 0.0607, 0.8312, 0.9173], ["Zr", 0.3492, 0.4807, 0.9408], ["P", 0.8558, 0.3387, 0.6673], ["O", 0.6302, 0.8755, 0.828], ["Zr", 0.8619, 0.3479, 0.9332], ["N", 0.8678, 0.9076, 0.845], ["P", 0.304, 0.5114, 0.6653], ["Zr", 0.0808, 0.7223, 0.7932], ["Zr", 0.4637, 0.1291, 0.9347], ["Zr", 0.7725, 0.5813, 0.7402], ["O", 0.5074, 0.0173, 0.9611], ["N", 0.3425, 0.671, 0.6564], ["N", 0.8702, 0.0325, 0.7678], ["Zr", 0.8503, 0.0259, 0.6744], ["O", 0.4736, 0.94, 0.7655], ["O", 0.9609, 0.4749, 0.6521], ["O", 0.7793, 0.4231, 0.8283], ["N", 0.9001, 0.746, 0.8108], ["O", 0.6907, 0.1314, 0.7986], ["O", 0.2201, 0.5358, 0.912], ["Zr", 0.0562, 0.2317, 0.7747], ["P", 0.2499, 0.2078, 0.8809], ["Zr", 0.0245, 0.9678, 0.744], ["O", 0.3627, 0.1681, 0.6533], ["O", 0.2627, 0.2664, 0.7906], ["Zr", 0.9967, 0.8167, 0.6766], ["O", 0.2238, 0.7429, 0.8759], ["N", 0.0836, 0.1036, 0.8869], ["Zr", 0.4581, 0.4677, 0.7065], ["N", 0.9854, 0.9847, 0.6552], ["O", 0.9297, 0.6271, 0.7124], ["O", 0.4272, 0.7024, 0.8689], ["O", 0.6744, 0.1909, 0.9041], ["O", 0.9023, 0.4978, 0.8994], ["P", 0.149, 0.3997, 0.8933], ["O", 0.8206, 0.2376, 0.8575], ["Zr", 0.8591, 0.6823, 0.9114], ["O", 0.3542, 0.6599, 0.9564], ["O", 0.9857, 0.4735, 0.961], ["N", 0.3236, 0.14, 0.8997], ["Zr", 0.2635, 0.6281, 0.8382]]}, "definitions": "The barrier for holes is the channel's valence edge less the insulator's, and that for electrons is the insulator's conduction edge less the channel's. By our own rule, the glass's valence edge passes over one filled level for every 20 anions, which in oxides usually puts it 0.2 to 0.7 eV under the highest, and with nitrogen can put it further. Its conduction edge passes over up to as many empty levels that are spread over fewer than ten atoms.", "run_times": ["r²SCAN and HSE06 on the channel's crystal (4 atoms): 11 s on 16 vCPUs (Intel Xeon).", "melt, quench and vibrations of the glass with PET-MAD, 6 runs (99 atoms): 2,165 to 2,662 s each on 4 vCPUs (AMD EPYC).", "r²SCAN relaxation of the glass in the DFT code, 6 runs (99 atoms): 220 to 356 s each on 16 vCPUs (AMD EPYC, Intel Xeon).", "levels of the glass in the DFT code, once with HSE06 and twice with dielectric-dependent PBE0, 6 runs (99 atoms): 298 to 608 s each on 16 vCPUs (Intel Xeon).", "melt and quench of the insulator on the channel with PET-MAD, 10 runs (289 atoms): 1,071 to 1,957 s each on 16 vCPUs (AMD EPYC).", "r²SCAN relaxation of the stack in the DFT code, 10 runs (379 atoms): 450 to 941 s each on 16 vCPUs (Intel Xeon)."]}